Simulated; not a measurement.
{"formula": "MnCu5Sn2", "space_group": "P4/mmm", "property": "electric field gradients and quadrupole couplings", "method": {"name": "r²SCAN", "program": "dft", "known_error": "In our tests on 74 crystals, none a known magnet or with a U, 83 quadrupole couplings lay typically 10% from the measured ones, but small ones can be far off, and in four salts with nearly degenerate d orbitals Fe's Mössbauer splittings were mostly 1.6 to 3 times too large."}, "notes": ["Spin–orbit coupling is left out, which can move the gradients at and beside Sn. In our tests it moved some heavy elements' by next to nothing, and Bi's in Bi₂Se₃ by over half.", "The gradients are those of the magnetic state, whose order, uneven filling of the orbitals or slight distortion can give a site a gradient or an asymmetry that the structure's symmetry forbids. An NQR line leaves out the hyperfine field of that order, which would split it.", "The remaining notes are on the crystal's structure and ground state.", "r²SCAN puts grey tin, the reference for Sn, about 0.1 eV per atom too far below white tin, the metal (against the real difference in Mehl et al., arXiv:2010.07168). So a metal's formation energy can be about 0.1 eV too high for each Sn atom, as our fit to measured intermetallics also finds, with a wide scatter. That changes its energy above the hull only where elemental Sn is a competing phase.", "r²SCAN can give a metal moments that are too large, or that the real one lacks, and can choose the wrong order."], "caution": "Some of these results are doubtful; see the notes after them.", "values": {"sites": null}, "structure": {"cell": {"a": 4.03, "c": 7.129}, "sites": [["Mn", "1a", 0, 0, 0], ["Cu", "1d", 0.5, 0.5, 0.5], ["Cu", "4i", 0, 0.5, 0.2563], ["Sn", "1b", 0, 0, 0.5], ["Sn", "1c", 0.5, 0.5, 0]], "relaxed_in": "r²SCAN", "starting_structure": "a calculated one from the Open Quantum Materials Database"}, "ground_state": {"method": "r²SCAN", "program": "dft", "energy_above_hull_meV_per_atom": 82, "magnetic_order": "ferromagnetic"}, "notes_on_the_results": {"notes": ["The gradients are for atoms at rest. Vzz is the tensor's principal value of largest size, in 10²¹ V/m², and η its asymmetry. C_Q is the size of eQVzz/h, for ⁶³Cu, which has spin 3/2 and Q = −220 mb (Stone, IAEA, INDC(NDS)-0833, 2021). A site's number counts its element's sites in the structure's order. None is given as a value, since a gradient at Cu didn't settle.", "The gradient at Cu1 didn't settle, since its Vzz of about +0.15 changes by 0.05 on a coarser mesh of k-points.", "At Cu2, Vzz = +1.23 along c and η = 0.30, so ⁶³Cu has C_Q = 6.52 MHz and its NQR line at 3.31 MHz.", "By Löwdin's projections, Cu2's d orbitals hold 9.77 electrons, and dxy + dx²−y² − (dxz + dyz)/2 − dz² is +0.02, with z along the axis of Vzz. These counts move charge from anions to cations, so they compare only between sites with like neighbours, and to about 0.03 electron. A positive imbalance makes Vzz more positive, but uneven p orbitals, which aren't counted, often outweigh it.", "Vzz at other sites: Mn +0.65, Sn1 +0.26, Sn2 +9.21. Vzz at Sn1 is unsure, since it changes much with the k-points.", "At another element's site that isn't called unsure, a coarser mesh of k-points may change the gradient by up to a quarter, or by 0.04 × 10²¹ V/m² where it is small.", "The remaining notes are on the crystal's structure and ground state.", "The crystal's relaxation moved far from the starting structure."]}, "run_times": {"this_property": ["r²SCAN single point with electric field gradients, 2 runs (8 atoms, spin-polarised): 24 s (1,536 k-points) and 95 s (3,200 k-points) on 16 vCPUs.", "r²SCAN single point (8 atoms, 720 k-points, spin-polarised): 45 s on 4 vCPUs (AMD EPYC).", "Together these used 35 vCPU-minutes."]}}